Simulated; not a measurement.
{"formula": "K2Au2ThTe4", "space_group": "C2/m", "property": "Bader charges", "method": {"name": "r²SCAN+rVV10, with Bader's analysis of the density", "program": "our DFT code", "known_error": "In our tests on over 100 crystals, our DFT code's and VASP's mean charges of an element differed by 0.01 e in the median, and by about 0.3 e at most, in perchlorates, where our DFT code's match a calculation with all the electrons."}, "notes": ["Sites are numbered by element in the order of the structure's list, and are given only where an element's atoms differ by 0.05 e or more.", "A Bader charge is not an oxidation state: in a salt it's usually smaller, and in an alloy it also counts how the atoms share the space.", "Our own script averages the atoms' charges, and gives any maximum of the density on a bond between two like atoms of a non-metal or metalloid to those atoms.", "The values leave out spin–orbit coupling.", "The remaining notes are on the crystal's structure and ground state.", "Without spin–orbit coupling, a narrow gap in r²SCAN+rVV10 of a compound of Sb, Te, Hg or Tl can be too wide as well as too narrow."], "caution": "The crystal's structure or ground state is in some doubt; see the notes after the results.", "structure": {"cell": {"a": 16.425, "b": 4.518, "c": 8.358, "beta": 110.09}, "sites": [["K", "4i", 0.1363, 0, 0.5879], ["Au", "4i", 0.343, 0, 0.9885], ["Th", "2a", 0, 0, 0], ["Te", "4i", 0.2024, 0, 0.2042], ["Te", "4i", 0.4914, 0, 0.2612]], "relaxed_in": "r²SCAN+rVV10", "starting_structure": "a calculated one from the Alexandria database"}, "values": {"mean_charges_e": {"K": 0.8, "Au": -0.39, "Th": 2.05, "Te": -0.72}, "charges_of_unlike_sites_e": {"Te1": -0.58, "Te2": -0.87}, "mean_basin_volumes_Å3": {"K": 22.4, "Au": 27.1, "Th": 22.7, "Te": 42.4}}, "ground_state": {"method": "r²SCAN+rVV10", "program": "our DFT code", "energy_above_hull_meV_per_atom": 27, "magnetic_order": "none"}, "notes_on_the_results": {"notes": ["The remaining notes are on the crystal's structure and ground state.", "The crystal's relaxation moved far from the starting structure."]}, "run_times": {"this_property": ["Our DFT code, r²SCAN+rVV10 single point with Bader charges (9 atoms, 128 k-points): 27 s on 4 vCPUs (AMD EPYC)."]}}